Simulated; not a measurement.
{"formula": "CsMgTiF6", "space_group": "Imma", "property": "band gap", "method": {"name": "HSE06, without phonons or spin–orbit coupling", "program": "dft", "known_error": "In our tests on 44 magnetic insulators of 3d metals, HSE06 missed the measured gap, mostly an edge of absorption, by 0.7 eV on average, and was usually too wide."}, "notes": ["The least direct gap is taken within one spin.", "HSE06's band edges were sought on its k-mesh, at points where the ground state's bands lie at or near their edges, and where its own levels pointed to a narrower gap. So a place that symmetry doesn't fix is usually taken from those bands, and is only rough.", "Excitations within a partly filled d shell can absorb light far below this gap.", "Coordinates of k are in the reciprocal axes of the conventional cell.", "The remaining notes are on the crystal's structure and ground state.", "r²SCAN+U can choose the wrong magnetic order, or give one to a crystal that really has none.", "A U can give moments to a compound with one d electron that really has none, as it does the metal SrVO₃, and VO₂, whose ions really pair."], "caution": "The crystal's structure or ground state is in some doubt; see the notes after the results.", "values": {"band_gap_eV": 3.23, "gap_type": "indirect, but nearly direct", "valence_top_at": "near k = (0, 0.67, 0)", "conduction_bottom_at": "zone-boundary point k = (0, 0, 1)", "least_direct_gap_eV": 3.24, "least_direct_gap_at": "zone-boundary point k = (0, 0, 1)", "sizes_of_the_largest_moments_within_atomic_spheres_μB": {"Ti": 0.72}}, "structure": {"cell": {"a": 7.35, "b": 7.438, "c": 10.355}, "sites": [["Cs", "4e", 0, 0.25, 0.6085], ["Mg", "4c", 0.25, 0.25, 0.25], ["Ti", "4a", 0, 0, 0], ["F", "4e", 0, 0.25, 0.3101], ["F", "4e", 0, 0.25, 0.9231], ["F", "16j", 0.1962, 0.0589, 0.1201]], "relaxed_in": "r²SCAN+U (U = 1.4 eV on Ti)", "starting_structure": "a calculated one from the Alexandria database"}, "ground_state": {"method": "r²SCAN+U", "program": "dft", "energy_above_hull_meV_per_atom": 0, "band_gap_eV": 1.96, "magnetic_order": "ferromagnetic", "kind_of_order_is_decided_in_this_method": false}, "notes_on_the_results": {"notes": ["At their nearest, the two edges' k-points lie 0.28 Å⁻¹ apart.", "Both edges belong to the majority spin.", "The remaining notes are on the crystal's structure and ground state.", "The magnetic order is undecided, since the lowest states are too close to rank with confidence."]}, "run_times": {"this_property": ["HSE06 single point with band energies (18 atoms, 3×3×3 k-mesh, bands at 5 k-points, spin-polarised): 57 s on 16 vCPUs (Intel Xeon)."]}}